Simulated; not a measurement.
{"formula": "AgTcCl4", "space_group": "P-1", "property": "electric field gradients and quadrupole couplings", "method": {"name": "r²SCAN+rVV10", "program": "dft", "known_error": "In our tests on 74 crystals, none a known magnet or with a U, 83 quadrupole couplings lay typically 10% from the measured ones, but small ones can be far off, and in four salts with nearly degenerate d orbitals Fe's Mössbauer splittings were mostly 1.6 to 3 times too large."}, "notes": ["The gradients are for atoms at rest. Vzz is the tensor's principal value of largest size. A coupling is the size of eQVzz/h, for the isotope's tabulated quadrupole moment Q (Stone, IAEA, INDC(NDS)-0833, 2021). A site's number counts its element's sites in the structure's order.", "The gradients are those of the magnetic state, whose order, uneven filling of the orbitals or slight distortion can give a site a gradient or an asymmetry that the structure's symmetry forbids. Where it makes a site's atoms differ, the largest is given. An NQR line leaves out the hyperfine field of that order, which would split it.", "The remaining notes are on the crystal's structure and ground state.", "Without a U, the gap in r²SCAN+rVV10 of a compound with moments on an open d shell can be several times too narrow.", "r²SCAN+rVV10 can choose the wrong magnetic order, or give one to a crystal that really has none."], "caution": "The crystal's structure or ground state is in some doubt; see the notes after the results.", "structure": {"cell": {"a": 6.89, "b": 6.714, "c": 7.574, "alpha": 63.93, "beta": 62.53, "gamma": 75.75}, "sites": [["Ag", "2i", 0.1765, 0.0976, 0.1027], ["Tc", "2i", 0.47, 0.1755, 0.4741], ["Cl", "2i", 0.1154, 0.2057, 0.7307], ["Cl", "2i", 0.2057, 0.6719, 0.7998], ["Cl", "2i", 0.3148, 0.321, 0.2287], ["Cl", "2i", 0.4165, 0.7854, 0.2931]], "relaxed_in": "r²SCAN+rVV10", "starting_structure": "a calculated one from the Alexandria database"}, "values": {"sites": {"Ag": {"Vzz_1e21_V_per_m2": -4.9, "asymmetry": 0.75}, "Tc": {"Vzz_1e21_V_per_m2": 21.4, "asymmetry": 0.03, "isotope": "99Tc", "quadrupole_coupling_size_MHz": 66.8, "highest_NQR_line_MHz": 11.1}, "Cl1": {"Vzz_1e21_V_per_m2": 14.3, "asymmetry": 0.25, "Vzz_axis": "towards a neighbouring Tc", "isotope": "35Cl", "quadrupole_coupling_size_MHz": 28.2, "highest_NQR_line_MHz": 14.3}, "Cl2": {"Vzz_1e21_V_per_m2": 15.8, "asymmetry": 0.48, "Vzz_axis": "towards a neighbouring Tc", "isotope": "35Cl", "quadrupole_coupling_size_MHz": 31.3, "highest_NQR_line_MHz": 16.2}, "Cl3": {"Vzz_1e21_V_per_m2": 16.3, "asymmetry": 0.46, "Vzz_axis": "towards a neighbouring Tc", "isotope": "35Cl", "quadrupole_coupling_size_MHz": 32.2, "highest_NQR_line_MHz": 16.7}, "Cl4": {"Vzz_1e21_V_per_m2": 14.5, "asymmetry": 0.4, "Vzz_axis": "towards a neighbouring Tc", "isotope": "35Cl", "quadrupole_coupling_size_MHz": 28.6, "highest_NQR_line_MHz": 14.7}}}, "ground_state": {"method": "r²SCAN+rVV10", "program": "dft", "energy_above_hull_meV_per_atom": 12, "magnetic_order": "antiferromagnetic"}, "notes_on_the_results": {"notes": ["By Löwdin's projections, Cl2's p orbital along the axis of Vzz holds 1.62 electrons, and the two across it 1.89 each on average; Cl3's p orbital along the axis of Vzz holds 1.61 electrons, and the two across it 1.88 each on average; Cl4's p orbital along the axis of Vzz holds 1.65 electrons, and the two across it 1.89 each on average. These counts move charge from anions to cations, so they compare only between sites with like neighbours, and to about 0.03 electron. In our tests such counts followed large changes of a gradient, but not always those of about 10%.", "The remaining notes are on the crystal's structure and ground state.", "The crystal's relaxation moved far from the starting structure."]}, "run_times": {"this_property": ["r²SCAN+rVV10 single point with electric field gradients (24 atoms, 80 k-points, spin-polarised): 78 s on 16 vCPUs (Intel Xeon).", "r²SCAN+rVV10 single point (24 atoms, 80 k-points, spin-polarised): 1.9 min on 16 vCPUs (Intel Xeon).", "Together these used 51 vCPU-minutes."]}}